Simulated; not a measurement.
{"formula": "LaGaZrO5", "space_group": "C2/c", "property": "Raman spectrum", "method": {"name": "harmonic modes at Γ, from force constants, Born charges and Raman tensors by perturbation theory in r²SCAN, with Placzek's formula for a powder's areas at 532 nm and 300 K, off resonance", "program": "The DFT code, with our own scripts for the modes, their symmetries and their areas", "known_error": "In our tests on 40 insulators, half of 110 measured Raman lines were met within 1.4%, and nine in ten within 7%; the line of largest area was the one that is measured strongest in 8 of 10 crystals (whose spectra we took from memory), and no efficiency was set against a measured one."}, "notes": ["Strongest means of largest area. Widths aren't calculated, and a narrow line may stand taller.", "A mode whose frequency is imaginary or zero has no Raman strength.", "Only a few kinds of bond are examined in naming a mode's motion, so it may also stretch others.", "A negative frequency is an imaginary one.", "Wavevectors q are in the reciprocal axes of the conventional cell. After ≡ comes the shortest equivalent one.", "The remaining notes are on the crystal's structure and ground state.", "The gap in r²SCAN is typically 20 to 30% too narrow, by our tests."], "caution": "Some of these results are doubtful; see the notes after them.", "values": {"lines_allowed_by_symmetry": 21, "strongest_line_cm-1": 314, "strongest_line_percent_of_area": 19, "strongest_line_efficiency_1e-9_per_cm_per_sr": 96, "total_efficiency_1e-9_per_cm_per_sr": 500, "lines": [{"frequency_cm-1": -19, "symmetry": "Bg", "area_percent_of_strongest": null, "kinetic_energy_and_motion": "La 84%"}, {"frequency_cm-1": 102, "symmetry": "Bg", "area_percent_of_strongest": 31, "kinetic_energy_and_motion": "O 48%, Ga 37%"}, {"frequency_cm-1": 118, "symmetry": "Ag", "area_percent_of_strongest": 18, "kinetic_energy_and_motion": "La 63%, O 20%, Ga 17%"}, {"frequency_cm-1": 134, "symmetry": "Bg", "area_percent_of_strongest": 25, "kinetic_energy_and_motion": "La 59%, O 24%, Ga 17%"}, {"frequency_cm-1": 168, "symmetry": "Bg", "area_percent_of_strongest": 25, "kinetic_energy_and_motion": "O 75%, La 22%"}, {"frequency_cm-1": 195, "symmetry": "Bg", "area_percent_of_strongest": 3, "kinetic_energy_and_motion": "Ga 66%, O 19%"}, {"frequency_cm-1": 204, "symmetry": "Ag", "area_percent_of_strongest": 20, "kinetic_energy_and_motion": "Ga 41%, La 31%, O 28%"}, {"frequency_cm-1": 242, "symmetry": "Ag", "area_percent_of_strongest": 41, "kinetic_energy_and_motion": "O 82%"}, {"frequency_cm-1": 256, "symmetry": "Bg", "area_percent_of_strongest": 2, "kinetic_energy_and_motion": "O 70%, Ga 30%"}, {"frequency_cm-1": 314, "symmetry": "Ag", "area_percent_of_strongest": 100, "kinetic_energy_and_motion": "O 100%"}, {"frequency_cm-1": 326, "symmetry": "Bg", "area_percent_of_strongest": 33, "kinetic_energy_and_motion": "O 93%"}, {"frequency_cm-1": 381, "symmetry": "Ag", "area_percent_of_strongest": 42, "kinetic_energy_and_motion": "O 84%, Ga 15%"}, {"frequency_cm-1": 400, "symmetry": "Bg", "area_percent_of_strongest": 5, "kinetic_energy_and_motion": "O 83%"}, {"frequency_cm-1": 403, "symmetry": "Ag", "area_percent_of_strongest": 68, "kinetic_energy_and_motion": "O 99%"}, {"frequency_cm-1": 438, "symmetry": "Bg", "area_percent_of_strongest": 15, "kinetic_energy_and_motion": "O 92%"}, {"frequency_cm-1": 504, "symmetry": "Ag", "area_percent_of_strongest": 39, "kinetic_energy_and_motion": "O 96%"}, {"frequency_cm-1": 606, "symmetry": "Bg", "area_percent_of_strongest": 10, "kinetic_energy_and_motion": "O 92%; stretches Ga–O"}, {"frequency_cm-1": 628, "symmetry": "Bg", "area_percent_of_strongest": 20, "kinetic_energy_and_motion": "O 93%; stretches Ga–O"}, {"frequency_cm-1": 644, "symmetry": "Ag", "area_percent_of_strongest": 16, "kinetic_energy_and_motion": "O 91%; stretches Ga–O"}, {"frequency_cm-1": 749, "symmetry": "Ag", "area_percent_of_strongest": 8, "kinetic_energy_and_motion": "O 100%; stretches Ga–O"}, {"frequency_cm-1": 800, "symmetry": "Bg", "area_percent_of_strongest": "<1", "kinetic_energy_and_motion": "O 97%"}], "optical_modes_by_where_symmetry_allows_them": {"Raman": "9Ag + 12Bg", "infrared": "11Au + 13Bu"}, "mean_electronic_permittivity": 4.05}, "structure": {"cell": {"a": 6.886, "b": 9.394, "c": 7.479, "beta": 112.22}, "sites": [["La", "4e", 0, 0.3339, 0.25], ["Ga", "4e", 0, 0.6803, 0.25], ["Zr", "4a", 0, 0, 0], ["O", "4e", 0, 0.0851, 0.25], ["O", "8f", 0.111, 0.2068, 0.6109], ["O", "8f", 0.1817, 0.4455, 0.9234]], "relaxed_in": "r²SCAN", "starting_structure": "a calculated one from the Alexandria database"}, "ground_state": {"method": "r²SCAN", "program": "dft", "energy_above_hull_meV_per_atom": 33, "magnetic_order": "none"}, "notes_on_the_results": {"notes": ["The line at 403 cm⁻¹ is 68% as strong as the strongest, so the calculation's error could make them change places.", "In the vibration at 314 cm⁻¹, with the largest move of an atom taken as 0.1 Å, the first-order changes of length include −0.01 to +0.02 Å for Zr–O (2.03 to 2.14 Å long, and changing most at 2.11) and −0.07 to +0.06 Å for La–O (2.34 to 2.78 Å long, and changing most at 2.78).", "For the three strongest lines, the sites with at least 15% of the kinetic energy are: O3 (63%) and O2 (35%) in the Ag line at 314 cm⁻¹; O1 (42%), O2 (37%) and O3 (20%) in the Ag line at 403 cm⁻¹; O3 (52%), O2 (32%) and Ga (15%) in the Ag line at 381 cm⁻¹. An element's sites are numbered in the structure's order.", "The lowest frequency is too near zero to tell whether the crystal would distort, since for such a vibration a real one under 20 cm⁻¹ can't be told from an imaginary one.", "The polar mode at 21 cm⁻¹ is so soft that a small error in the forces would move it far.", "Its harmonic spectrum, by frozen waves, has a mode of 33i cm⁻¹ at the zone-boundary point q = (1, 0, 0) ≡ (0, 1, 0), so the crystal may distort at 0 K, and all of this is for the undistorted structure."]}, "run_times": {"this_property": ["r²SCAN DFPT Γ-point phonons, permittivity and Born charges with their ground state (16 atoms, 45 k-points, further k-points of its own for the field's response): 43 s on 16 vCPUs (Intel Xeon).", "r²SCAN DFPT Raman tensors and χ⁽²⁾ with their ground state (16 atoms, 3×3×3 k-mesh, 48-point k-mesh for the density and further k-points of its own for the field's response): 1.8 min on 16 vCPUs (Intel Xeon).", "Together these used 40 vCPU-minutes."]}}